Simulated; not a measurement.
{"formula": "VSiTe3", "space_group": "P-1", "property": "Bader charges", "method": {"name": "r²SCAN+rVV10, with Bader's analysis of the density", "program": "our DFT code", "known_error": "In our tests on over 100 crystals, our DFT code's and VASP's mean charges of an element differed by 0.01 e in the median, and by about 0.3 e at most, in perchlorates, where our DFT code's match a calculation with all the electrons."}, "notes": ["A Bader charge is not an oxidation state: in a salt it's usually smaller, and in an alloy it also counts how the atoms share the space.", "Our own script averages the atoms' charges, and gives any maximum of the density on a bond between two like atoms of a non-metal or metalloid to those atoms.", "Electrons between the atoms, as in an electride, count as an atom's unless the density has a maximum there.", "The values leave out spin–orbit coupling.", "The remaining notes are on the crystal's structure and ground state.", "r²SCAN+rVV10 can give a metal moments that are too large, or that the real one lacks, and can choose the wrong order."], "caution": "The crystal's structure or ground state is in some doubt; see the notes after the results.", "values": {"mean_charges_e": {"V": 1.17, "Si": 0.67, "Te": -0.61}, "mean_basin_volumes_Å3": {"V": 12.7, "Si": 15.9, "Te": 36.4}}, "structure": {"cell": {"a": 6.815, "b": 6.821, "c": 7.806, "alpha": 64.31, "beta": 64.74, "gamma": 61.28}, "sites": [["V", "2i", 0.1554, 0.154, 0.0022], ["Si", "2i", 0.4419, 0.4454, 0.1684], ["Te", "2i", 0.0584, 0.4156, 0.2503], ["Te", "2i", 0.2373, 0.9394, 0.7358], ["Te", "2i", 0.4198, 0.7732, 0.25]], "relaxed_in": "r²SCAN+rVV10", "starting_structure": "a calculated one from the Alexandria database"}, "ground_state": {"method": "r²SCAN+rVV10", "program": "our DFT code", "energy_above_hull_meV_per_atom": 25, "magnetic_order": "ferromagnetic", "kind_of_order_is_decided_in_this_method": false}, "notes_on_the_results": {"notes": ["The remaining notes are on the crystal's structure and ground state.", "The crystal's relaxation began in space group R-3 with 10 atoms in the primitive cell, and didn't keep that symmetry.", "The magnetic order is undecided, since the lowest states are too close to rank with confidence."]}, "run_times": {"this_property": ["Our DFT code, r²SCAN+rVV10 single point with Bader charges (20 atoms, 200 k-points, spin-polarised): 4.3 min on 16 vCPUs (AMD EPYC)."]}}